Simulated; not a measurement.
{"series": "Core levels after adsorption of the compounds MCl3 on α-cristobalite SiO₂(101) with 4.9 single silanols per nm²", "what_changes": "the central atom M", "about": "These values are gathered from the members' own records, and the series may have further members that aren't given here. A pair of members is compared in the methods that have both. The methods disagree on it if two put it in opposite orders, each by more than any stated margin, and it's otherwise too close to tell if one is within that margin. Signs are counted likewise. A percentage is null where the mean size is within the margin. Agreement between methods doesn't show that they're right.", "quantities": [{"quantity": "shift of the named atom's line from the free molecule's, in eV", "methods_and_checks": ["Plane-wave PAW DFT in VASP 6.6.1, as the difference of total energies with and without a core hole, corrected on a surface for the hole's periodic images. Each functional takes the same structure, which r²SCAN+rVV10 in our DFT code relaxed, mostly from a learned potential's proposal. Each element's binding energies are tied to one measured line, so the functionals' agreement on their size shows little, and it's their changes between members that test them. The runs have a frozen core, and on our test molecules r²SCAN's 2p shifts of Al, Si, P and S were on average 6 to 7% larger than all-electron PySCF's, by up to 0.6 eV, and some metals' were off by as large a share or more. A small shift whose initial- and final-state parts nearly cancel can be off by a larger one. A member with unlike atoms of an element gives the sort that its note names. Unless the quantity names an element, that atom can be of another element from one member to the next, as the one that binds comes first. Outside metals each face has its own zero, its vacuum level, so a change of binding energy between faces includes that of their potentials, and spectra wouldn't show it as it stands. Members can differ in their site and coverage, and their own records have the known errors."], "members": [{"member": "BCl3", "note": "1s of B in BCl3, bonded to 3 Cl, and to O of the surface; counted from free BCl3's B bonded to 3 Cl; its sort is unchecked against measurements", "r²SCAN": -1.04, "HSE06": -1.11, "PBEsol": -1.05}, {"member": "AlCl3", "note": "2p3/2 of Al in AlCl3, bonded to 3 Cl, and to O of the surface; counted from free AlCl3's Al bonded to 3 Cl; its sort is unchecked against measurements", "r²SCAN": -1.58, "HSE06": -1.61, "PBEsol": -1.62}, {"member": "InCl3", "note": "3d5/2 of In in InCl3, bonded to 3 Cl, and to O of the surface; counted from free InCl3's In bonded to 3 Cl; its sort is unchecked against measurements", "r²SCAN": -1.45, "HSE06": -1.45, "PBEsol": -1.46}], "agreement": {"margin": 0.1, "all methods": {"on_each_member's_sign": {"agree": 3, "disagree": 0}, "on_each_pair's_order": {"agree": 3, "disagree": 0}}, "HSE06 against r²SCAN": {"on_each_member's_sign": {"agree": 3, "disagree": 0}, "on_each_pair's_order": {"agree": 3, "disagree": 0}, "mean_difference": -0.0333, "mean_absolute_difference_as_percent_of_the_mean_size": 2.5, "mean_absolute_difference_in_changes_between_members_as_percent_of_their_mean_size": 13.0}, "PBEsol against r²SCAN": {"on_each_member's_sign": {"agree": 3, "disagree": 0}, "on_each_pair's_order": {"agree": 3, "disagree": 0}, "mean_difference": -0.02, "mean_absolute_difference_as_percent_of_the_mean_size": 1.5, "mean_absolute_difference_in_changes_between_members_as_percent_of_their_mean_size": 5.6}}}, {"quantity": "Cl 2p3/2 binding energy from the clean face's vacuum level, in eV", "methods_and_checks": ["Plane-wave PAW DFT in VASP 6.6.1, as the difference of total energies with and without a core hole, corrected on a surface for the hole's periodic images. Each functional takes the same structure, which r²SCAN+rVV10 in our DFT code relaxed, mostly from a learned potential's proposal. Each element's binding energies are tied to one measured line, so the functionals' agreement on their size shows little, and it's their changes between members that test them. The runs have a frozen core, and on our test molecules r²SCAN's 2p shifts of Al, Si, P and S were on average 6 to 7% larger than all-electron PySCF's, by up to 0.6 eV, and some metals' were off by as large a share or more. A small shift whose initial- and final-state parts nearly cancel can be off by a larger one. A member with unlike atoms of an element gives the sort that its note names. Unless the quantity names an element, that atom can be of another element from one member to the next, as the one that binds comes first. Outside metals each face has its own zero, its vacuum level, so a change of binding energy between faces includes that of their potentials, and spectra wouldn't show it as it stands. Members can differ in their site and coverage, and their own records have the known errors."], "members": [{"member": "BCl3", "note": "2p3/2 of Cl in BCl3, bonded to B; the mean of 1 at 204.79 and 2 at 205.01 in r²SCAN; its sort is unchecked against measurements", "r²SCAN": 204.94, "HSE06": 204.94, "PBEsol": 204.95}, {"member": "AlCl3", "note": "2p3/2 of Cl in AlCl3, bonded to Al; the mean of 1 at 204.75 and 2 at 205.03 in r²SCAN; its sort is unchecked against measurements", "r²SCAN": 204.94, "HSE06": 204.92, "PBEsol": 204.94}, {"member": "GaCl3", "note": "2p3/2 of Cl in GaCl3, bonded to Ga; its sort is unchecked against measurements", "r²SCAN": 205.05, "HSE06": 205.05, "PBEsol": 205.06}, {"member": "InCl3", "note": "2p3/2 of Cl in InCl3, bonded to In; its sort is unchecked against measurements", "r²SCAN": 204.89, "HSE06": 204.89, "PBEsol": 204.91}], "agreement": {"margin": 0.1, "all methods": {"on_each_member's_sign": {"agree": 4, "disagree": 0}, "on_each_pair's_order": {"agree": 3, "disagree": 0, "too_close_to_tell": 3}}, "HSE06 against r²SCAN": {"on_each_member's_sign": {"agree": 4, "disagree": 0}, "on_each_pair's_order": {"agree": 3, "disagree": 0, "too_close_to_tell": 3}, "mean_difference": -0.005, "mean_absolute_difference_as_percent_of_the_mean_size": 0.0, "mean_absolute_difference_in_changes_between_members_as_percent_of_their_mean_size": null}, "PBEsol against r²SCAN": {"on_each_member's_sign": {"agree": 4, "disagree": 0}, "on_each_pair's_order": {"agree": 3, "disagree": 0, "too_close_to_tell": 3}, "mean_difference": 0.01, "mean_absolute_difference_as_percent_of_the_mean_size": 0.0, "mean_absolute_difference_in_changes_between_members_as_percent_of_their_mean_size": null}}}, {"quantity": "shift from the substrate's own line, of a surface atom that the species has changed, in eV", "methods_and_checks": ["Plane-wave PAW DFT in VASP 6.6.1, as the difference of total energies with and without a core hole, corrected on a surface for the hole's periodic images. Each functional takes the same structure, which r²SCAN+rVV10 in our DFT code relaxed, mostly from a learned potential's proposal. Each element's binding energies are tied to one measured line, so the functionals' agreement on their size shows little, and it's their changes between members that test them. The runs have a frozen core, and on our test molecules r²SCAN's 2p shifts of Al, Si, P and S were on average 6 to 7% larger than all-electron PySCF's, by up to 0.6 eV, and some metals' were off by as large a share or more. A small shift whose initial- and final-state parts nearly cancel can be off by a larger one. A member with unlike atoms of an element gives the sort that its note names. Unless the quantity names an element, that atom can be of another element from one member to the next, as the one that binds comes first. Outside metals each face has its own zero, its vacuum level, so a change of binding energy between faces includes that of their potentials, and spectra wouldn't show it as it stands. Members can differ in their site and coverage, and their own records have the known errors."], "members": [{"member": "BCl3", "note": "1s of surface O bonded to H and Si, and to B of the species; its sort is unchecked against measurements", "r²SCAN": 2.19, "HSE06": 2.22, "PBEsol": 2.12}, {"member": "AlCl3", "note": "1s of surface O bonded to H and Si, and to Al of the species; its sort is unchecked against measurements", "r²SCAN": 2.04, "HSE06": 2.06, "PBEsol": 1.94}, {"member": "GaCl3", "note": "1s of surface O bonded to H and Si, and to Ga of the species; its sort is unchecked against measurements", "r²SCAN": 1.69, "HSE06": 1.71, "PBEsol": 1.6}, {"member": "InCl3", "note": "1s of surface O bonded to H and Si, and to In of the species; its sort is unchecked against measurements", "r²SCAN": 1.47, "HSE06": 1.49, "PBEsol": 1.37}], "agreement": {"margin": 0.1, "all methods": {"on_each_member's_sign": {"agree": 4, "disagree": 0}, "on_each_pair's_order": {"agree": 6, "disagree": 0}}, "HSE06 against r²SCAN": {"on_each_member's_sign": {"agree": 4, "disagree": 0}, "on_each_pair's_order": {"agree": 6, "disagree": 0}, "mean_difference": 0.0225, "mean_absolute_difference_as_percent_of_the_mean_size": 1.2, "mean_absolute_difference_in_changes_between_members_as_percent_of_their_mean_size": 1.2}, "PBEsol against r²SCAN": {"on_each_member's_sign": {"agree": 4, "disagree": 0}, "on_each_pair's_order": {"agree": 6, "disagree": 0}, "mean_difference": -0.09, "mean_absolute_difference_as_percent_of_the_mean_size": 4.9, "mean_absolute_difference_in_changes_between_members_as_percent_of_their_mean_size": 4.0}}}]}